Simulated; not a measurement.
{"series": "Ions by the loss of Cl from M(SiH3)Cl2, in the gas", "what_changes": "the central atom, M", "about": "These values are gathered from the members' own records, and the series may have further members that aren't given here. A pair of members is compared in the methods that have both. The methods disagree on it if two put it in opposite orders, each by more than any stated margin, and it's otherwise too close to tell if one is within that margin. Signs are counted likewise. A percentage is null where the mean size is within the margin. Agreement between methods doesn't show that they're right.", "quantities": [{"quantity": "the threshold at 0 K of dissociative attachment, with the electron on what is lost, in eV", "methods_and_checks": ["A threshold is the least energy that an electron has to bring for the parts at rest, with no barrier or resonance calculated, and a negative one means that the step gives out energy. Single points in PySCF, in a triple-zeta basis with diffuse functions (quadruple zeta for CCSD(T)), on ωB97X-D3(BJ) structures, with a shared spin–orbit shift and, unless the value is vertical, zero-point energy. A member may never have been made. Each ion has the lowest form that any start reached. Other isomers weren't searched for, and may lie lower. Thresholds of attachment aren't checked against measurements."], "members": [{"member": "e⁻ + Sc(SiH3)Cl2 → Sc(SiH3)Cl + Cl⁻", "note": "ωB97M-V is 0.37 eV from CCSD(T) for this value, so the main value is unsure.", "ωB97M-V": 1.53, "PBE0-D3(BJ)": 1.68, "r²SCAN-D4": 1.79, "B2GP-PLYP-D3(BJ)": 1.81, "CCSD(T)": 1.9}, {"member": "e⁻ + Y(SiH3)Cl2 → Y(SiH3)Cl + Cl⁻", "ωB97M-V": 1.83, "PBE0-D3(BJ)": 1.77, "r²SCAN-D4": 1.78, "B2GP-PLYP-D3(BJ)": 1.79, "CCSD(T)": 1.89}, {"member": "e⁻ + La(SiH3)Cl2 → La(SiH3)Cl + Cl⁻", "ωB97M-V": 1.8, "PBE0-D3(BJ)": 1.72, "r²SCAN-D4": 1.69, "B2GP-PLYP-D3(BJ)": 1.71, "CCSD(T)": 1.76}, {"member": "e⁻ + B(SiH3)Cl2 → B(SiH3)Cl + Cl⁻", "ωB97M-V": 1.54, "PBE0-D3(BJ)": 1.49, "r²SCAN-D4": 1.38, "B2GP-PLYP-D3(BJ)": 1.49, "CCSD(T)": 1.5}, {"member": "e⁻ + Al(SiH3)Cl2 → Al(SiH3)Cl + Cl⁻", "ωB97M-V": 1.45, "PBE0-D3(BJ)": 1.34, "r²SCAN-D4": 1.35, "B2GP-PLYP-D3(BJ)": 1.42, "CCSD(T)": 1.49}, {"member": "e⁻ + Si(SiH3)Cl2 → Si(SiH3)Cl + Cl⁻", "ωB97M-V": -0.11, "PBE0-D3(BJ)": 0.21, "r²SCAN-D4": 0.3, "B2GP-PLYP-D3(BJ)": 0.08, "CCSD(T)": -0.03}], "agreement": {"margin": 0.05, "all methods": {"on_each_member's_sign": {"agree": 5, "disagree": 1}, "on_each_pair's_order": {"agree": 10, "disagree": 1, "too_close_to_tell": 4}}, "PBE0-D3(BJ) against ωB97M-V": {"on_each_member's_sign": {"agree": 5, "disagree": 1}, "on_each_pair's_order": {"agree": 12, "disagree": 0, "too_close_to_tell": 3}, "mean_difference": 0.0283, "mean_absolute_difference_as_percent_of_the_mean_size": 9.3, "mean_absolute_difference_in_changes_between_members_as_percent_of_their_mean_size": 26.5}, "r²SCAN-D4 against ωB97M-V": {"on_each_member's_sign": {"agree": 5, "disagree": 1}, "on_each_pair's_order": {"agree": 10, "disagree": 1, "too_close_to_tell": 4}, "mean_difference": 0.0417, "mean_absolute_difference_as_percent_of_the_mean_size": 13.2, "mean_absolute_difference_in_changes_between_members_as_percent_of_their_mean_size": 37.3}, "B2GP-PLYP-D3(BJ) against ωB97M-V": {"on_each_member's_sign": {"agree": 5, "disagree": 1}, "on_each_pair's_order": {"agree": 11, "disagree": 1, "too_close_to_tell": 3}, "mean_difference": 0.0433, "mean_absolute_difference_as_percent_of_the_mean_size": 8.2, "mean_absolute_difference_in_changes_between_members_as_percent_of_their_mean_size": 24.0}, "CCSD(T) against ωB97M-V": {"on_each_member's_sign": {"agree": 5, "disagree": 0, "too_close_to_tell": 1}, "on_each_pair's_order": {"agree": 10, "disagree": 1, "too_close_to_tell": 4}, "mean_difference": 0.0783, "mean_absolute_difference_as_percent_of_the_mean_size": 7.6, "mean_absolute_difference_in_changes_between_members_as_percent_of_their_mean_size": 22.6}}}, {"quantity": "the threshold at 0 K of dissociative ionisation, in eV", "methods_and_checks": ["A threshold is the least energy that an electron has to bring for the parts at rest, with no barrier or resonance calculated, and a negative one means that the step gives out energy. Single points in PySCF, in a triple-zeta basis with diffuse functions (quadruple zeta for CCSD(T)), on ωB97X-D3(BJ) structures, with a shared spin–orbit shift and, unless the value is vertical, zero-point energy. A member may never have been made. Each ion has the lowest form that any start reached. Other isomers weren't searched for, and may lie lower. The check that follows covers only the members that are marked as within it. On 16 measured thresholds of dissociative ionisation (of halomethanes, three hydrides and three carbonyls), ωB97M-V is off by a mean of 0.25 eV (2.1%), which passes the limit of 3% that was set beforehand, as do its trends."], "members": [{"member": "e⁻ + Sc(SiH3)Cl2 → Sc(SiH3)Cl⁺ (rearranged) + Cl + 2 e⁻", "note": "Sc(SiH3)Cl⁺ has 1 new Sc–H contact at a bonding distance (2.02 Å). So this value isn't comparable with an intact ion's.", "ωB97M-V": 11.8, "PBE0-D3(BJ)": 11.76, "r²SCAN-D4": 11.74, "B2GP-PLYP-D3(BJ)": 11.86, "CCSD(T)": 11.93}, {"member": "e⁻ + Y(SiH3)Cl2 → Y(SiH3)Cl⁺ + Cl + 2 e⁻", "ωB97M-V": 11.74, "PBE0-D3(BJ)": 11.62, "r²SCAN-D4": 11.68, "B2GP-PLYP-D3(BJ)": 11.64, "CCSD(T)": 11.79}, {"member": "e⁻ + La(SiH3)Cl2 → La(SiH3)Cl⁺ + Cl + 2 e⁻", "ωB97M-V": 11.1, "PBE0-D3(BJ)": 11.01, "r²SCAN-D4": 11.04, "B2GP-PLYP-D3(BJ)": 10.99, "CCSD(T)": 11.07}, {"member": "e⁻ + B(SiH3)Cl2 → B(SiH3)Cl⁺ + Cl + 2 e⁻", "ωB97M-V": 11.86, "PBE0-D3(BJ)": 12.0, "r²SCAN-D4": 11.99, "B2GP-PLYP-D3(BJ)": 11.82, "CCSD(T)": 11.86}, {"member": "e⁻ + Al(SiH3)Cl2 → Al(SiH3)Cl⁺ + Cl + 2 e⁻", "ωB97M-V": 11.71, "PBE0-D3(BJ)": 11.75, "r²SCAN-D4": 11.86, "B2GP-PLYP-D3(BJ)": 11.67, "CCSD(T)": 11.8}, {"member": "e⁻ + Si(SiH3)Cl2 → Si(SiH3)Cl⁺ + Cl + 2 e⁻", "ωB97M-V": 11.61, "PBE0-D3(BJ)": 11.76, "r²SCAN-D4": 11.83, "B2GP-PLYP-D3(BJ)": 11.62, "CCSD(T)": 11.69}], "agreement": {"margin": 0.05, "all methods": {"on_each_member's_sign": {"agree": 6, "disagree": 0}, "on_each_pair's_order": {"agree": 9, "disagree": 4, "too_close_to_tell": 2}}, "PBE0-D3(BJ) against ωB97M-V": {"on_each_member's_sign": {"agree": 6, "disagree": 0}, "on_each_pair's_order": {"agree": 10, "disagree": 1, "too_close_to_tell": 4}, "mean_difference": 0.0133, "mean_absolute_difference_as_percent_of_the_mean_size": 0.8, "mean_absolute_difference_in_changes_between_members_as_percent_of_their_mean_size": 48.2}, "r²SCAN-D4 against ωB97M-V": {"on_each_member's_sign": {"agree": 6, "disagree": 0}, "on_each_pair's_order": {"agree": 10, "disagree": 3, "too_close_to_tell": 2}, "mean_difference": 0.0533, "mean_absolute_difference_as_percent_of_the_mean_size": 1.0, "mean_absolute_difference_in_changes_between_members_as_percent_of_their_mean_size": 50.5}, "B2GP-PLYP-D3(BJ) against ωB97M-V": {"on_each_member's_sign": {"agree": 6, "disagree": 0}, "on_each_pair's_order": {"agree": 11, "disagree": 0, "too_close_to_tell": 4}, "mean_difference": -0.0367, "mean_absolute_difference_as_percent_of_the_mean_size": 0.5, "mean_absolute_difference_in_changes_between_members_as_percent_of_their_mean_size": 26.8}, "CCSD(T) against ωB97M-V": {"on_each_member's_sign": {"agree": 6, "disagree": 0}, "on_each_pair's_order": {"agree": 13, "disagree": 1, "too_close_to_tell": 1}, "mean_difference": 0.0533, "mean_absolute_difference_as_percent_of_the_mean_size": 0.5, "mean_absolute_difference_in_changes_between_members_as_percent_of_their_mean_size": 25.0}}}, {"quantity": "the threshold at 0 K of dissociative attachment, with the electron on what remains, in eV", "methods_and_checks": ["A threshold is the least energy that an electron has to bring for the parts at rest, with no barrier or resonance calculated, and a negative one means that the step gives out energy. Single points in PySCF, in a triple-zeta basis with diffuse functions (quadruple zeta for CCSD(T)), on ωB97X-D3(BJ) structures, with a shared spin–orbit shift and, unless the value is vertical, zero-point energy. A member may never have been made. Each ion has the lowest form that any start reached. Other isomers weren't searched for, and may lie lower. Thresholds of attachment aren't checked against measurements."], "members": [{"member": "e⁻ + Sc(SiH3)Cl2 → Sc(SiH3)Cl⁻ + Cl", "note": "In ωB97M-V, Sc(SiH3)Cl⁻ is a mixture of spins (⟨S²⟩ is 0.23, against 0.00 for a pure singlet), and no energy is corrected for that.", "ωB97M-V": 3.65, "PBE0-D3(BJ)": 3.77, "r²SCAN-D4": 3.86, "B2GP-PLYP-D3(BJ)": 3.87, "CCSD(T)": 3.81}, {"member": "e⁻ + Y(SiH3)Cl2 → Y(SiH3)Cl⁻ + Cl", "ωB97M-V": 3.89, "PBE0-D3(BJ)": 3.95, "r²SCAN-D4": 3.97, "B2GP-PLYP-D3(BJ)": 3.83, "CCSD(T)": 3.73}, {"member": "e⁻ + La(SiH3)Cl2 → La(SiH3)Cl⁻ + Cl", "note": "In the reference determinant of CCSD(T), La(SiH3)Cl⁻ is a mixture of spins (⟨S²⟩ is 0.59, against 0.00 for a pure singlet), which makes CCSD(T) less sure.", "ωB97M-V": 4.06, "PBE0-D3(BJ)": 3.93, "r²SCAN-D4": 3.95, "B2GP-PLYP-D3(BJ)": 3.93, "CCSD(T)": 3.83}, {"member": "e⁻ + B(SiH3)Cl2 → B(SiH3)Cl⁻ + Cl", "note": "The methods disagree on the spin of B(SiH3)Cl⁻: the singlet is lower in ωB97M-V, by up to 0.07 eV. The relaxed B(SiH3)Cl⁻ is taken as the triplet in every method.", "ωB97M-V": 4.28, "PBE0-D3(BJ)": 4.02, "r²SCAN-D4": 3.89, "B2GP-PLYP-D3(BJ)": 4.21, "CCSD(T)": 4.15}, {"member": "e⁻ + Al(SiH3)Cl2 → Al(SiH3)Cl⁻ + Cl", "ωB97M-V": 3.08, "PBE0-D3(BJ)": 3.08, "r²SCAN-D4": 3.23, "B2GP-PLYP-D3(BJ)": 3.16, "CCSD(T)": 3.09}, {"member": "e⁻ + Si(SiH3)Cl2 → Si(SiH3)Cl⁻ + Cl", "ωB97M-V": 1.91, "PBE0-D3(BJ)": 1.95, "r²SCAN-D4": 2.0, "B2GP-PLYP-D3(BJ)": 1.97, "CCSD(T)": 1.85}], "agreement": {"margin": 0.05, "all methods": {"on_each_member's_sign": {"agree": 6, "disagree": 0}, "on_each_pair's_order": {"agree": 9, "disagree": 3, "too_close_to_tell": 3}}, "PBE0-D3(BJ) against ωB97M-V": {"on_each_member's_sign": {"agree": 6, "disagree": 0}, "on_each_pair's_order": {"agree": 14, "disagree": 0, "too_close_to_tell": 1}, "mean_difference": -0.0283, "mean_absolute_difference_as_percent_of_the_mean_size": 2.9, "mean_absolute_difference_in_changes_between_members_as_percent_of_their_mean_size": 16.7}, "r²SCAN-D4 against ωB97M-V": {"on_each_member's_sign": {"agree": 6, "disagree": 0}, "on_each_pair's_order": {"agree": 11, "disagree": 2, "too_close_to_tell": 2}, "mean_difference": 0.005, "mean_absolute_difference_as_percent_of_the_mean_size": 4.9, "mean_absolute_difference_in_changes_between_members_as_percent_of_their_mean_size": 25.2}, "B2GP-PLYP-D3(BJ) against ωB97M-V": {"on_each_member's_sign": {"agree": 6, "disagree": 0}, "on_each_pair's_order": {"agree": 14, "disagree": 0, "too_close_to_tell": 1}, "mean_difference": 0.0167, "mean_absolute_difference_as_percent_of_the_mean_size": 3.0, "mean_absolute_difference_in_changes_between_members_as_percent_of_their_mean_size": 15.4}, "CCSD(T) against ωB97M-V": {"on_each_member's_sign": {"agree": 6, "disagree": 0}, "on_each_pair's_order": {"agree": 13, "disagree": 1, "too_close_to_tell": 1}, "mean_difference": -0.0683, "mean_absolute_difference_as_percent_of_the_mean_size": 3.6, "mean_absolute_difference_in_changes_between_members_as_percent_of_their_mean_size": 16.8}}}]}